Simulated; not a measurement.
{"formula": "Ba2PdTiO6", "space_group": "Fm-3m", "property": "effective masses", "method": {"name": "r²SCAN without spin–orbit coupling or phonons, as the bare bands' conductivity masses, averaged over each edge's carriers at 300 K", "program": "The DFT code and BoltzTraP2 26.3.1"}, "notes": ["The distance to the next band is the least at one k-point, among the states within 0.1 eV of the edge.", "Coordinates of k are in the reciprocal axes of the conventional cell."], "caution": "Some of these results are doubtful; see the notes after them.", "values": {"electron_mass_mₑ": 0.37, "electron_density_of_states_mass_mₑ": 3.7, "effective_density_of_conduction_states_at_300_K_per_cm3": 1.8e+20, "conduction_bottom_at": "Γ", "distance_to_the_next_conduction_band_eV": 0.0, "hole_mass_mₑ": 3.7, "hole_density_of_states_mass_mₑ": 14, "effective_density_of_valence_states_at_300_K_per_cm3": 1.3e+21, "valence_top_at": "X", "distance_to_the_next_valence_band_eV": 0.0}, "structure": {"cell": {"a": 8.004}, "sites": [["Ba", "8c", 0.25, 0.25, 0.25], ["Pd", "4a", 0, 0, 0], ["Ti", "4b", 0.5, 0.5, 0.5], ["O", "24e", 0.2534, 0, 0]], "relaxed_in": "r²SCAN", "starting_structure": "a calculated one from the Alexandria database"}, "ground_state": {"method": "r²SCAN", "program": "dft", "energy_above_hull_meV_per_atom": 41, "magnetic_order": "none"}, "notes_on_the_results": {"notes": ["The conduction band comes within 0.02 eV of its bottom at X too.", "Two bands meet at the conduction bottom.", "Two bands meet at the valence top.", "HSE06 puts the conduction bottom near k = (0.8, 0, 0), so the electrons' masses may differ from these.", "HSE06 puts the valence top near k = (0.8, 0, 0), so the holes' masses may differ from these.", "The gap of these bands, 0.87 eV, is well under HSE06's with spin–orbit coupling, 2.05, so their edges may be other states than the real ones, or have other shapes.", "The remaining notes are on the crystal's structure and ground state.", "In our tests on compounds of Rh, Ir, Pd, Pt or Au with oxygen or a halogen, so narrow a gap in r²SCAN was typically 45 to 65% narrower than HSE06's, which may itself be too wide."], "on_the_method": {"known_error": "We have no test on bands as narrow as its holes', whose masses depend strongly on the functional, and whose real carriers often hop as small polarons."}}, "run_times": {"this_property": ["r²SCAN single point with band energies, 3 runs (10 atoms, 6×6×6 k-mesh): from 6 s (bands at 1 k-point) to 14 s (bands at 129 k-points) on 4 vCPUs (AMD EPYC), summing to 28 s.", "r²SCAN single point with band energies, 4 runs (10 atoms, 6×6×6 k-mesh): from 8 s (bands at 244 k-points) to 17 s (bands at 320 k-points) on 16 vCPUs (AMD EPYC), summing to 46 s.", "BoltzTraP2, band interpolation and Boltzmann transport (10 atoms, 8 bands, 609 irreducible k-points): 22 s on 4 vCPUs (Intel Xeon).", "Together these used 16 vCPU-minutes."]}}